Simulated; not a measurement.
{"formula": "Ca2BiVO6", "space_group": "Cmc2_1", "property": "point defect", "of": {"defect": "O vacancy", "site": ["O", "8b", 0.1525, 0.496, 0.7532]}, "method": {"name": "HSE06 supercell at one k-point, with the atoms held where r²SCAN left them after a search in PBEsol, and corrected for its size", "program": "VASP 6.6.1, with our DFT code for the band gap and the permittivities, and pydefect 0.10.1 for the correction", "known_error": "Seven anion vacancies' levels were 0.5 eV from measured ones on average."}, "notes": ["VASP then ran HSE06 on three of the defect's structures and on the perfect cell, with the atoms held. Those are the states that were stable in r²SCAN or might become so, and the hybrid hasn't tested any other charge. The valence-band top is the perfect cell's highest level, moved by r²SCAN's step from its k-point to the true top, and the gap of 4.2 eV is HSE06's by our DFT code. These values leave out spin–orbit coupling, which hardly changes the ground state's gap.", "In such a compound of Bi and V, HSE06's gap may be too wide as well as too narrow, and the levels' depths err with it."], "caution": "Some of these results are doubtful; see the notes after them.", "values": {"host_band_gap_eV": 4.2, "stable_charges": [2, 0], "further_charges_may_be_stable": true, "transition_levels": [{"charges": "+2/0", "above_valence_band_eV": 2.32, "below_conduction_band_eV": 1.88}]}, "structure": {"cell": {"a": 8.877, "b": 11.937, "c": 5.545}, "sites": [["Ca", "8b", 0.1965, 0.1064, 0], ["Bi", "4a", 0, 0.4099, 0.0139], ["V", "4a", 0, 0.1836, 0.4523], ["O", "4a", 0, 0.0534, 0.3216], ["O", "4a", 0, 0.1825, 0.7621], ["O", "8b", 0.1525, 0.496, 0.7532], ["O", "8b", 0.1559, 0.2475, 0.3343]], "relaxed_in": "r²SCAN", "starting_structure": "a calculated one from the Materials Project"}, "ground_state": {"method": "r²SCAN", "program": "our DFT code", "energy_above_hull_meV_per_atom": 0, "magnetic_order": "none"}, "notes_on_the_results": {"notes": ["Charges from +2 to 0 were calculated, in a supercell of 80 atoms whose images lie 10.5 Å apart. There, at one mean-value k-point, away from Γ, VASP relaxed eight defect structures with PBEsol, and then, with r²SCAN, the best at each charge that the defect held. A relaxation stops, often at its first step in the second functional, once it is predicted to gain under 4 meV more in the first or 8 meV in the second, and that gain is counted. One that runs out of steps may have up to 50 meV left. The size correction (after Kumagai and Oba) uses a static permittivity of 9.9 to 15.7 by axis. Of three sites it is on the one that is lowest at a charge of +2, by 1.37 and 1.44 eV in PBEsol. Its other charges were started only there, and on another site its levels may differ. Of the four sites that O has, only three were calculated.", "As the Fermi level rises through the gap, the defect's charge goes from +2 to 0. (+2/0) lies 2.32 eV above the valence-band top and 1.88 eV below the conduction-band bottom. It takes more than one electron at once, but there the charge +1 lies 0.09 eV higher, so near that a negative U isn't shown. No negative state was found to be stable in the gap.", "Counting from the valence-band top, the study from r²SCAN's energies, in the same gap, has (+2/0) at 2.28 eV.", "At a charge of +2, its 2 nearest Bi (at first 2.20 to 2.23 Å away) move about 0.3 Å outwards, and its 2 nearest Ca (at first 2.29 to 2.32 Å away) move about 0.2 Å outwards. At a charge of 0, its 2 nearest Bi (at first 2.20 to 2.23 Å away) move about 0.1 Å inwards, and its 2 nearest Ca (at first 2.29 to 2.32 Å away) move about 0.1 Å outwards.", "No run was made at a negative charge, since the search stops where PBEsol shows no level of the defect's own for more electrons, so such a state isn't ruled out.", "The remaining notes are on the crystal's structure and ground state.", "Without spin–orbit coupling, a wide gap in r²SCAN of an oxide of Bi is typically within about 10% of the measured edge of absorption."]}, "run_times": {"this_property": ["Our DFT code, r²SCAN single point (20 atoms, 36 k-points): 10 s on 4 vCPUs (AMD EPYC 9R45).", "Our DFT code, HSE06 single point with band energies (20 atoms, 36 k-points, bands at 4 k-points): 1.8 min on 16 vCPUs (AMD EPYC).", "Our DFT code, r²SCAN single point with band energies (20 atoms, 64 k-points, bands at 4 k-points): 21 s on 4 vCPUs (Intel Xeon 6975P-C).", "Our DFT code, r²SCAN DFPT Γ-point phonons, permittivity and Born charges with their ground state (20 atoms, 36 k-points, further k-points of its own for the field's response): 6 s on one H100 GPU.", "pydefect, finite-size charge corrections, 10 runs: 2 to 3 s each on 4 vCPUs, summing to 22 s.", "Its runs, timed or not, include those on the perfect crystal, and the semilocal search for the defect's structures."]}}